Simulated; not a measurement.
{"material": "amorphous SiO₂/largely crystalline HfO₂ with an oxide layer of 75% Na and 25% Tb", "family": "dipole layers between amorphous silica and largely crystalline hafnia", "design": {"dopant": "Na", "codopant": "Tb", "share": 25}, "added_cations_1e14_per_cm2": {"Na": 5.44, "Tb": 1.81}, "method": "Learned potentials made this structure. NEP89 quenched the two films, and PET-MAD relaxed them, and then, with every mass set to 25 u, melted the middle of the stack at 5000 K, held it at 3200 K for 4.5 ps, cooled it to 1400 K in 9 ps and then to 100 K, and relaxed it. r²SCAN in our DFT code at 500 eV (PAW, Γ point, dipole correction) then relaxed it for up to 12 steps, towards 0.12 eV/Å. Atoms tagged 0 stayed where the potentials put them, and those tagged 2 moved as one body. The undoped stacks' and crystalline oxides' values were calculated beforehand in our DFT code, with the same PAW files. A threshold shift is the vacuum step of a blank, which is the same stack with a layer of HfO₂, less this stack's. The learned potential is poor for open 4f shells, so it melted Y in place of Tb, and only the DFT relaxation tells the two apart. There Tb is trivalent, with its 4f electrons held in the core, so their levels are left out of the gap.", "check_against_measurements": "This method missed its check: for six elements, differences between mean shifts were 0.32 V off, where 0.25 was allowed and predicting no change gives 0.44. That supports a large change's direction, and not its size. The other quantities are unchecked. No measured shift was compared for Na. No measured shift was compared for Tb.", "limits": "There is no silicon channel, gate metal or fixed charge, and the layer was put at the interface by hand. The potentials have no explicit long-range electrostatics. PET-MAD's energies favour large dipoles more than r²SCAN's do, so it probably exaggerates differences between layers. The slab's free faces can set its gap. The melt's height is fixed by an assumed volume for each oxide, which the added thickness mostly repeats.", "note": "This is one small glass. Its step scatters from glass to glass by 0.6 to 1.2 V, depending on the layer, so only the mean of many is a prediction. A state's shares are as our DFT code divides it among the atoms, and another division would give other shares.", "caution": "Some of these results are doubtful; see the notes after them.", "zero_of_the_shifts": "The blank only adds HfO₂ to HfO₂, which should shift nothing, yet its vacuum step lies 0.26 ± 0.05 V from that of the stack with no layer, for an unknown cause. So the zero of these shifts is unsure by about that much, and those from the blank were mostly more negative than the measured ones.", "threshold_shift_of_all_cells_V": {"mean": -1.317, "standard_error": 0.083, "cells": 126, "mean_from_the_stack_with_no_layer": -1.059}, "r2SCAN": {"vacuum_step_hafnia_less_silica_eV": -0.375, "slab_gap_eV": 3.662, "highest_filled_state_shares": {"O": 0.93, "Si": 0.0, "Hf": 0.03, "Na": 0.01, "Tb": 0.03}, "lowest_empty_state_shares": {"O": 0.65, "Si": 0.23, "Hf": 0.02, "Na": 0.09, "Tb": 0.01}, "threshold_shift_V": -1.218, "largest_force_left_eV_per_angstrom": 0.423, "dopants": {"Na": {"effective_coordination_number": 3.9, "oxygen_bond_angstrom": 2.367, "share_of_its_oxygens_on_Si": 0.57, "share_of_its_oxygens_on_Hf": 0.57}, "Tb": {"effective_coordination_number": 5.4, "oxygen_bond_angstrom": 2.307, "share_of_its_oxygens_on_Si": 0.33, "share_of_its_oxygens_on_Hf": 0.67}}, "Si_O_Si_bridges": 44, "oxygens_on_one_Si": 8, "O_O_bonds": 0}, "structure_from_the_learned_potentials": {"cell_angstrom": [10.5, 10.5, 28.0], "elements": "O O O Si O Si O Si O O O Si Si O Si O Si O O Si O O O Si Si O O O Si Si O Si O Si O Si O Si O Si O O Si O Si O O O O Si O O O O O O O O O O Si O Si O Si O O O O O Si O O O O O Hf O Hf Hf Hf Hf O O O O Hf O O Hf O O Hf O O Hf O O Hf O O O Hf O O O O Hf O Hf Hf O O O Hf O Hf O Hf O Hf O O Hf O O O O O O O O O O Hf Hf O Hf O Hf O O Hf O Na O Na O O Na O O Tb O Tb Na Na Na", "tags": "00010110010111000001011011011100011010101001101101001010110000110101000111112111221121212222221222112111212122122211121211122221211211212212211211111111111111", "positions_angstrom": [[5.747, 2.725, 7.431], [1.735, 3.892, 5.462], [0.318, 4.396, 7.609], [6.111, 3.282, 8.907], [6.294, 5.914, 7.291], [3.581, 3.883, 10.418], [2.318, 4.106, 9.419], [0.259, 4.372, 5.981], [9.318, 0.576, 5.201], [7.205, 5.967, 12.535], [5.131, 6.697, 5.195], [10.348, 8.494, 11.734], [0.89, 4.79, 9.086], [9.439, 4.658, 15.345], [8.843, 1.992, 5.861], [10.344, 5.91, 5.578], [7.461, 5.685, 8.393], [9.013, 8.357, 5.84], [1.593, 8.544, 7.565], [6.32, 9.575, 10.744], [6.5, 4.325, 5.24], [5.802, 9.043, 9.29], [9.881, 10.114, 12.093], [5.953, 2.95, 5.842], [1.601, 7.968, 9.133], [6.486, 8.221, 11.582], [3.918, 0.04, 8.427], [10.316, 4.284, 10.197], [10.399, 3.288, 11.535], [4.307, 8.979, 8.702], [9.634, 3.344, 5.371], [9.035, 6.769, 6.042], [1.346, 0.962, 8.233], [9.514, 3.548, 14.183], [5.692, 2.114, 12.685], [6.416, 5.857, 5.662], [0.732, 8.687, 10.323], [2.049, 9.017, 6.082], [6.286, 2.11, 10.012], [10.226, 0.905, 8.264], [7.215, 6.431, 9.824], [4.352, 7.884, 7.534], [3.193, 3.701, 6.19], [1.198, 6.412, 9.109], [7.57, 6.95, 11.382], [0.735, 9.336, 5.225], [3.155, 8.302, 9.679], [3.682, 4.789, 11.709], [9.304, 1.963, 7.43], [5.26, 1.664, 11.217], [8.743, 6.346, 7.615], [9.842, 10.011, 7.537], [10.19, 4.256, 12.845], [4.4, 3.028, 5.277], [7.669, 10.455, 10.778], [3.531, 5.275, 6.671], [4.922, 4.252, 9.465], [3.818, 2.262, 10.74], [7.236, 1.981, 5.526], [2.794, 10.474, 6.19], [9.833, 9.723, 5.937], [7.792, 6.409, 5.087], [9.062, 0.685, 11.119], [1.264, 2.528, 11.651], [3.943, 6.858, 6.298], [9.956, 0.766, 9.799], [7.516, 4.09, 8.71], [9.049, 7.634, 11.315], [2.828, 7.73, 5.484], [3.059, 2.506, 7.312], [2.815, 0.906, 7.542], [5.116, 0.036, 11.26], [0.498, 8.288, 17.443], [7.216, 10.206, 17.89], [0.476, 3.062, 17.233], [7.46, 7.659, 17.128], [0.415, 5.598, 22.482], [7.941, 3.32, 13.819], [7.658, 1.388, 18.676], [8.881, 9.06, 17.421], [2.166, 8.262, 21.378], [7.414, 5.599, 22.482], [0.255, 5.707, 17.108], [0.562, 8.052, 13.076], [7.416, 6.851, 20.899], [9.404, 8.655, 15.481], [9.164, 8.262, 21.381], [5.716, 2.398, 18.98], [7.413, 4.127, 21.095], [5.662, 3.011, 21.385], [0.414, 9.377, 21.095], [9.163, 4.451, 22.91], [7.416, 0.346, 22.488], [7.412, 1.6, 20.907], [9.085, 2.21, 11.611], [0.414, 0.345, 22.489], [5.669, 9.699, 22.91], [2.164, 4.448, 22.912], [0.444, 1.759, 18.798], [9.573, 0.451, 18.106], [7.417, 9.38, 21.091], [1.589, 9.538, 15.513], [7.226, 6.528, 18.699], [5.351, 5.409, 18.489], [5.659, 1.643, 22.861], [9.142, 8.082, 19.231], [2.163, 6.891, 22.85], [0.412, 6.816, 18.798], [5.664, 6.894, 22.852], [3.913, 5.598, 22.481], [5.818, 3.737, 17.278], [3.911, 4.125, 21.092], [9.162, 9.697, 22.913], [9.166, 1.641, 22.861], [9.206, 4.264, 17.374], [9.098, 5.561, 18.941], [2.008, 4.426, 17.0], [2.162, 1.638, 22.863], [6.755, 1.981, 14.416], [5.662, 4.453, 22.907], [2.393, 9.403, 17.337], [5.664, 7.896, 19.283], [4.05, 0.18, 17.408], [2.162, 3.008, 21.387], [0.414, 6.85, 20.897], [3.915, 6.851, 20.897], [2.167, 9.696, 22.908], [10.288, 2.177, 14.52], [9.167, 6.892, 22.854], [2.283, 5.611, 18.594], [2.14, 2.85, 19.336], [0.414, 1.598, 20.905], [3.722, 3.227, 17.326], [3.656, 7.858, 17.084], [9.162, 3.01, 21.386], [3.916, 6.864, 18.787], [3.911, 1.599, 20.905], [5.667, 8.262, 21.378], [1.909, 0.42, 18.628], [3.916, 0.346, 22.488], [3.919, 9.378, 21.094], [9.161, 2.826, 19.24], [3.702, 1.657, 18.664], [0.414, 4.125, 21.095], [7.831, 6.407, 15.016], [2.216, 8.107, 19.292], [5.598, 9.066, 17.067], [7.348, 5.09, 17.115], [5.582, 3.303, 15.378], [2.12, 4.121, 13.32], [2.169, 5.391, 15.334], [7.612, 2.578, 17.071], [10.073, 0.013, 14.46], [7.917, 0.451, 14.608], [0.791, 7.373, 15.295], [2.002, 0.73, 10.73], [4.745, 6.567, 10.797], [5.662, 4.491, 13.107]]}, "structure_after_r2SCAN": {"cell_angstrom": [10.5, 10.5, 28.0], "elements": "O O O Si O Si O Si O O O Si Si O Si O Si O O Si O O O Si Si O O O Si Si O Si O Si O Si O Si O Si O O Si O Si O O O O Si O O O O O O O O O O Si O Si O Si O O O O O Si O O O O O Hf O Hf Hf Hf Hf O O O O Hf O O Hf O O Hf O O Hf O O Hf O O O Hf O O O O Hf O Hf Hf O O O Hf O Hf O Hf O Hf O O Hf O O O O O O O O O O Hf Hf O Hf O Hf O O Hf O Na O Na O O Na O O Tb O Tb Na Na Na", "tags": "00010110010111000001011011011100011010101001101101001010110000110101000111112111221121212222221222112111212122122211121211122221211211212212211211111111111111", "positions_angstrom": [[5.747, 2.725, 7.431], [1.735, 3.892, 5.462], [0.318, 4.396, 7.609], [6.084, 3.313, 8.919], [6.294, 5.914, 7.291], [3.582, 4.023, 10.403], [2.272, 4.116, 9.443], [0.259, 4.372, 5.981], [9.318, 0.576, 5.201], [7.047, 6.14, 12.494], [5.131, 6.697, 5.195], [10.284, 8.583, 11.608], [0.853, 4.802, 9.092], [8.879, 5.288, 15.044], [8.843, 1.992, 5.861], [10.344, 5.91, 5.578], [7.461, 5.685, 8.393], [9.013, 8.357, 5.84], [1.593, 8.544, 7.565], [6.278, 9.686, 10.654], [6.5, 4.325, 5.24], [5.781, 9.089, 9.236], [9.778, 10.182, 11.981], [5.953, 2.95, 5.842], [1.565, 7.982, 9.12], [6.448, 8.368, 11.542], [3.918, 0.04, 8.427], [10.239, 4.243, 10.123], [10.216, 3.421, 11.571], [4.276, 8.971, 8.699], [9.634, 3.344, 5.371], [9.035, 6.769, 6.042], [1.346, 0.962, 8.233], [9.127, 4.056, 14.054], [5.574, 2.081, 12.835], [6.416, 5.857, 5.662], [0.618, 8.785, 10.171], [2.049, 9.017, 6.082], [6.228, 2.234, 10.123], [10.226, 0.905, 8.264], [7.217, 6.48, 9.782], [4.352, 7.884, 7.534], [3.193, 3.701, 6.19], [1.148, 6.426, 9.134], [7.483, 7.052, 11.312], [0.735, 9.336, 5.225], [3.116, 8.314, 9.686], [3.634, 4.979, 11.659], [9.304, 1.963, 7.43], [5.193, 1.759, 11.329], [8.743, 6.346, 7.615], [9.842, 10.011, 7.537], [9.767, 4.58, 12.625], [4.4, 3.028, 5.277], [7.641, 10.538, 10.553], [3.531, 5.275, 6.671], [4.878, 4.292, 9.393], [3.771, 2.413, 10.839], [7.236, 1.981, 5.526], [2.794, 10.474, 6.19], [9.833, 9.723, 5.937], [7.792, 6.409, 5.087], [8.985, 0.77, 11.026], [1.077, 2.709, 11.909], [3.943, 6.858, 6.298], [9.98, 0.96, 9.801], [7.516, 4.09, 8.71], [8.972, 7.72, 11.267], [2.828, 7.73, 5.484], [3.059, 2.506, 7.312], [2.815, 0.906, 7.542], [5.082, 0.126, 11.209], [-0.191, 9.264, 17.08], [6.473, 11.012, 17.464], [-0.185, 3.872, 16.936], [6.848, 8.476, 16.595], [-0.262, 6.457, 22.069], [7.613, 3.53, 13.737], [7.0, 2.102, 18.343], [8.198, 9.948, 16.724], [1.489, 9.121, 20.964], [6.737, 6.458, 22.069], [-0.351, 6.556, 16.77], [0.681, 8.115, 12.812], [6.739, 7.71, 20.485], [9.052, 9.14, 14.904], [8.487, 9.121, 20.967], [5.078, 3.237, 18.605], [6.736, 4.986, 20.681], [4.985, 3.87, 20.971], [-0.263, 10.236, 20.681], [8.486, 5.31, 22.496], [6.739, 1.205, 22.075], [6.735, 2.459, 20.493], [8.965, 2.231, 11.682], [-0.262, 1.204, 22.075], [4.992, 10.558, 22.496], [1.488, 5.308, 22.498], [-0.253, 2.525, 18.426], [8.867, 1.208, 17.861], [6.74, 10.239, 20.678], [1.152, 10.321, 15.129], [6.641, 7.447, 18.27], [4.658, 6.252, 17.988], [4.982, 2.502, 22.447], [8.367, 8.928, 18.75], [1.486, 7.75, 22.436], [-0.318, 7.757, 18.4], [4.987, 7.753, 22.439], [3.236, 6.457, 22.067], [5.189, 4.515, 16.898], [3.234, 4.984, 20.679], [8.485, 10.556, 22.499], [8.489, 2.5, 22.447], [8.61, 5.095, 17.087], [8.478, 6.432, 18.609], [1.407, 5.139, 16.877], [1.485, 2.498, 22.45], [6.483, 2.404, 14.716], [4.985, 5.312, 22.493], [1.767, 10.211, 17.034], [4.999, 8.726, 18.844], [3.443, 0.931, 17.106], [1.485, 3.867, 20.974], [-0.263, 7.709, 20.484], [3.238, 7.71, 20.483], [1.49, 10.555, 22.494], [9.999, 2.792, 14.507], [8.49, 7.751, 22.441], [1.6, 6.456, 18.355], [1.48, 3.698, 18.904], [-0.263, 2.457, 20.492], [3.124, 3.972, 16.956], [2.874, 8.562, 16.63], [8.485, 3.87, 20.972], [3.258, 7.647, 18.388], [3.234, 2.458, 20.492], [4.99, 9.121, 20.964], [1.267, 1.265, 18.252], [3.24, 1.205, 22.074], [3.242, 10.237, 20.68], [8.475, 3.672, 18.83], [3.063, 2.451, 18.307], [-0.263, 4.984, 20.682], [7.536, 7.19, 14.625], [1.57, 8.991, 18.877], [4.906, 9.768, 16.679], [6.751, 5.845, 16.817], [5.057, 3.833, 15.048], [2.01, 4.457, 13.389], [1.73, 5.986, 15.18], [6.957, 3.242, 16.661], [9.854, 0.65, 14.167], [7.757, 0.89, 15.109], [0.514, 7.972, 15.063], [1.898, 1.049, 10.787], [4.306, 7.105, 11.565], [5.615, 4.58, 12.919]]}, "notes_on_the_results": {"known_limit": "Where our DFT code holds a lanthanide's 4f shell in the core, it uses pslibrary's PAW files with an added f projector. That projector was set by agreement with VASP, so a repeat in VASP isn't wholly independent. "}, "run_times": ["melt and quench of 2 cells with the learned potential PET-MAD, 64 runs (158 atoms): 2,491 to 6,196 s each on 4 vCPUs (AMD EPYC, Intel Xeon).", "r²SCAN relaxation in our DFT code, 127 runs (158 atoms): 100 to 1,220 s each on 16 vCPUs (AMD EPYC, Intel Xeon).", "HSE06 single point in our DFT code, 4 runs (158 atoms): 748 to 918 s each on 16 vCPUs (Intel Xeon)."]}